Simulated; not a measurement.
{"formula": "Ti3PtC", "space_group": "Cmcm", "property": "plasma frequency and Fermi velocity", "method": {"name": "r²SCAN", "program": "The DFT code and BoltzTraP2 26.3.1", "known_error": "In our tests on 28 metals, its plasma frequencies missed the measured ones by 13% in the median and were mostly too high, most of all in the magnets Fe and FeSn, at 1.7 and 2.6 times the measured."}, "notes": ["BoltzTraP2 interpolated the bands from 1712 irreducible k-points. The sums over the Fermi surface are at 300 K, without spin–orbit coupling. The plasma frequency is Drude's, unscreened. All electrons are taken to have one mean free path λ, which isn't calculated. Correlations that make electrons heavier are left out."], "values": {"plasma_frequency_eV": 2.93, "rms_fermi_velocity_1e5_m_per_s": 3.09, "resistivity_times_mean_free_path_1e-16_ohm_m2": 19.2, "lowest_plasma_frequency_eV": 1.76, "highest_plasma_frequency_eV": 4.09, "resistivity_times_mean_free_path_along_best_axis_1e-16_ohm_m2": 10.8, "resistivity_times_mean_free_path_along_worst_axis_1e-16_ohm_m2": 45.5}, "structure": {"cell": {"a": 3.063, "b": 11.066, "c": 8.33}, "sites": [["Ti", "4c", 0, 0.0498, 0.25], ["Ti", "8f", 0, 0.3754, 0.0544], ["Pt", "4c", 0, 0.7457, 0.25], ["C", "4a", 0, 0, 0]], "relaxed_in": "r²SCAN", "starting_structure": "a calculated one from the Alexandria database"}, "ground_state": {"method": "r²SCAN", "program": "dft", "energy_above_hull_meV_per_atom": 34, "magnetic_order": "none"}, "notes_on_the_results": {"notes": ["The plasma frequency is 4.09 eV along a, 2.45 along c and 1.76 along b, with a root mean square of 2.93. On their own k-mesh, these sums have 0.49 states per eV and atom at the Fermi level.", "The resistivity times λ is 10.8 × 10⁻¹⁶ Ω m² along a, 23.7 along c and 45.5 along b, with a harmonic mean of 19.2.", "The remaining notes are on the crystal's structure and ground state.", "The crystal lies 34 meV per atom above another structure of this formula, one from Alexandria in space group R-3c."]}, "run_times": {"this_property": ["r²SCAN single point with band energies, 8 runs (10 atoms, 432 k-points): from 13 s (bands at 120 k-points) to 32 s (bands at 856 k-points) on 16 vCPUs (Intel Xeon), summing to 3.0 min.", "BoltzTraP2, band interpolation and Boltzmann transport, 4 runs (10 atoms, 7 bands): from 3 s (120 irreducible k-points) to 17 s (1,712 irreducible k-points) on 4 vCPUs (AMD EPYC), summing to 29 s.", "Together these used 51 vCPU-minutes."]}}